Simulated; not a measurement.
{"material": "Au₂Bi with Zn on 2 of 16 Au sites and In on 2 of 8 Bi sites", "family": "alloyed compounds of solder joints and wire bonds", "design": {"compound": "Au2Bi", "pad_additive": "Zn", "pad_percent": 10, "solder_additive": "In", "solder_percent": 20}, "formula": "Au7ZnBi3In", "started_from": "a measured structure of the plain compound (Zeitschrift für Kristallographie 90, 322, 1935; Crystallography Open Database 9013900)", "space_group_of_that_start": "Fd-3m", "method": "r²SCAN, at 0 K, with the cell and atoms relaxed and without spin–orbit coupling", "check_against_measurements": {"summary": "For plain compounds the change of volume passed its check against diffraction, where differences between two missed by 1.6 percentage points (root mean square, 106 crystals), or 2.1 for those of Fe and Co (19). So did an additive's effect on it in alloys without Fe or Co, missing by 0.8 in 10 series. The heat was compared with calorimetry on 52 crystals, and on 11 additions, whose effects it missed by 3.7 kJ for each mole of atoms, against a bar of 2.5, and the energy above rivals is unchecked.", "properties": {"change of volume": {"bar": "missed, with an error in an additive's effect of 1.01 percentage points in alloys with Fe or Co, the only ones that missed, against a bar of 1 and 1.7 for predicting no change", "least_change_taken_as_resolved": "2.2 percentage points"}, "heat of reaction": {"bar": "missed, with an error in a change of 11 kJ for each mole of atoms, against a bar of 8 and 27 for predicting no change", "least_change_taken_as_resolved": "11.1 kJ/mol of atoms"}}}, "warnings": "The compound is in the lowest of the ordered structures that were tried, which isn't always the one that is known, and it may form only when hot or under pressure. Most measured compounds of Cu, Ni, Fe and Co give out more heat than is calculated, so a positive heat needn't mean that one doesn't form. The rivals are the elements and a list of binary compounds, calculated in the same way, with no solid solutions or ternary compounds. Phonons aren't tested.", "volume_change_on_forming_from_the_solid_elements_percent": -7.08, "heat_of_formation_kJ_per_mole_of_atoms": -3.45, "energy_above_its_rivals_kJ_per_mole_of_atoms": 5.99, "rivals_lowest_mixture_by_shares_of_the_atoms": {"Au": 0.056, "Bi": 0.25, "Au10In3": 0.361, "Au3Zn": 0.333}, "largest_move_of_an_atom_on_relaxing_angstrom": 0.66, "largest_strain_of_the_cells_shape_percent": 5.8, "passes_the_test_of_stability": false, "test_of_stability": "On relaxing, no atom moves by over 0.6 Å and the cell's shape strains by at most 12%. The crystal also lies at most 5 kJ for each mole of atoms above its rivals, or, if the compound without additives already lies above its own rivals, at most 5 kJ more than that.", "volume_cubic_angstrom_per_atom": 21.22, "density_g_per_cm3": 14.255, "structure_before_relaxing": {"cell_angstrom": [[8.9082, -3.9839, 0.0], [8.9082, 3.9839, 0.0], [-3.5633, 0.0, 7.1266]], "symbols": ["Au", "Au", "Au", "Au", "Bi", "Bi", "Au", "Au", "Zn", "Au", "Bi", "Bi", "Au", "Au", "Au", "Au", "Bi", "In", "Au", "Zn", "Au", "Au", "Bi", "In"], "fractional_positions": [[0.6875, 0.6875, 0.8125], [0.8125, 0.3125, 0.6875], [0.9375, 0.4375, 0.0625], [0.5625, 0.5625, 0.9375], [0.0, 0.75, 0.125], [0.875, 0.125, 0.0], [0.1875, 0.1875, 0.3125], [0.3125, 0.8125, 0.1875], [0.4375, 0.9375, 0.5625], [0.0625, 0.0625, 0.4375], [0.5, 0.25, 0.625], [0.375, 0.625, 0.5], [0.4375, 0.4375, 0.0625], [0.5625, 0.0625, 0.9375], [0.6875, 0.1875, 0.3125], [0.3125, 0.3125, 0.1875], [0.75, 0.5, 0.375], [0.625, 0.875, 0.25], [0.9375, 0.9375, 0.5625], [0.0625, 0.5625, 0.4375], [0.1875, 0.6875, 0.8125], [0.8125, 0.8125, 0.6875], [0.25, -0.0, 0.875], [0.125, 0.375, 0.75]]}, "structure_after_relaxing": {"cell_angstrom": [[8.7701, -4.0338, -0.4546], [8.7701, 4.0338, -0.4546], [-3.8976, -0.0, 7.4]], "symbols": ["Au", "Au", "Au", "Au", "Bi", "Bi", "Au", "Au", "Zn", "Au", "Bi", "Bi", "Au", "Au", "Au", "Au", "Bi", "In", "Au", "Zn", "Au", "Au", "Bi", "In"], "fractional_positions": [[0.70792, 0.67185, 0.7935], [0.81355, 0.30063, 0.70117], [0.94981, 0.41685, 0.08554], [0.55694, 0.64181, 0.98468], [-0.00832, 0.73668, 0.13033], [0.9238, 0.0762, 0.0], [0.21351, 0.19842, 0.37856], [0.30448, 0.81017, 0.20687], [0.44445, 0.92895, 0.56769], [0.08383, 0.06587, 0.47781], [0.49963, 0.29148, 0.68918], [0.40819, 0.59181, 0.5], [0.35819, 0.44306, 0.01532], [0.58315, 0.05019, 0.91446], [0.69937, 0.18645, 0.29883], [0.32815, 0.29208, 0.2065], [0.70852, 0.50037, 0.31082], [0.59326, 0.92843, 0.28558], [0.93413, 0.91617, 0.52219], [0.07105, 0.55555, 0.43231], [0.18983, 0.69552, 0.79313], [0.80158, 0.78649, 0.62144], [0.26332, 0.00832, 0.86967], [0.07157, 0.40674, 0.71442]]}, "additives_sites": "One ordered arrangement, the lowest that the learned potential PET-MAD found on relaxing candidates. It also gave the starting volume.", "run_times": ["search of arrangements with the learned potential PET-MAD (24 atoms): 80 s on 16 vCPUs (AMD EPYC).", "r²SCAN relaxation of the cell, 2 runs (24 atoms): 1,645 to 3,896 s each on 16 vCPUs (AMD EPYC, Intel Xeon).", "r²SCAN bands in the DFT code (24 atoms): 155 s on 16 vCPUs (Intel Xeon)."]}